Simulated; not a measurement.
{"formula": "Ca2Pt2InGe3", "space_group": "Cm", "property": "orbital make-up of the electronic states", "method": {"name": "r²SCAN, with Löwdin's projections of the states", "program": "our DFT code", "known_error": "In our tests on 61 crystals, our DFT code and VASP agreed within 0.05 eV on a centre and 1 point on a share nine times in ten, but another choice of orbitals often changes a share by 10 to 60% of itself, and typically moves a centre by 0.1 eV, or by 0.3 for an early metal's d and 0.7 for a metal's p."}, "notes": ["Our DFT code projects the states on free atoms' orbitals, made orthogonal by Löwdin's method, and our own script averages over energy, so counts and shares are approximate.", "A shell's centre is the mean energy of the middle 80% of its filled states, over all its element's atoms, and its marks are the means around their 10% and 90% points. Its count includes its share of the bonds, so a formally empty shell has one too.", "Energies are from the Fermi level, and states are counted down to −12 eV, or −17 for In 5s, In 5p, Ge 4s and Ge 4p. A shell may have gaps between its marks, so its centre is a mean and needn't be a level. Weight in a distant band can pull a mark far out, and the centre too.", "Densities of states are of both spins, and are converged to about 5%, except beside narrow peaks and in dips. Those at the Fermi level are averaged over about 0.1 eV, so beside a steep edge they take in its tail.", "The rest of the states lies in shells that aren't named, such as most elements' outer s, or in no orbital, as between the atoms. Most metals' empty p shells aren't projected on, so their neighbours' counts and shares take in part of that weight.", "The empty d shell of Ca is projected on for the shares, and not for the counts.", "The d shell of Ca is wide enough to take in part of the neighbours' states, so its weight at the Fermi level can be too high.", "These states are calculated without spin–orbit coupling, which would split In 5p and Pt 5d."], "structure": {"cell": {"a": 10.619, "b": 4.292, "c": 7.013, "beta": 91.43}, "sites": [["Ca", "2a", 0, 0, 0], ["Ca", "2a", 0.1545, 0, 0.5237], ["Pt", "2a", 0.2748, 0, 0.0118], ["Pt", "2a", 0.8698, 0, 0.5434], ["In", "2a", 0.4448, 0, 0.3187], ["Ge", "2a", 0.4331, 0, 0.7242], ["Ge", "2a", 0.7106, 0, 0.8241], ["Ge", "2a", 0.7279, 0, 0.2236]], "relaxed_in": "r²SCAN", "starting_structure": "a calculated one from the Open Quantum Materials Database"}, "values": {"filled_shells": {"Pt 5d": {"electrons_per_atom": 9.1, "centre_eV": -3.86, "lower_mark_eV": -5.5, "upper_mark_eV": -2.1}, "In 5s": {"electrons_per_atom": 1.3, "centre_eV": -5.79, "lower_mark_eV": -9.1, "upper_mark_eV": -1.5}, "In 5p": {"electrons_per_atom": 2.3, "centre_eV": -3.33, "lower_mark_eV": -8.7, "upper_mark_eV": -0.7}, "Ge 4s": {"electrons_per_atom": 1.6, "centre_eV": -8.68, "lower_mark_eV": -11.0, "upper_mark_eV": -2.5}, "Ge 4p": {"electrons_per_atom": 3.0, "centre_eV": -3.44, "lower_mark_eV": -6.9, "upper_mark_eV": -0.8}}, "states_at_the_fermi_level_per_eV_per_atom": 0.36, "mean_states_per_eV_per_atom_in_ranges_from_the_fermi_level": {"−1.5 to 0 eV": 0.39, "−0.3 to 0 eV": 0.34, "0 to 0.3 eV": 0.33, "0 to 1.5 eV": 0.31}, "shares_at_the_fermi_level_percent": {"Ge 4p": 36, "Ca 3d": 19, "Pt 5d": 17, "In 5p": 10, "Ge 4s": 8, "In 5s": 4, "the rest": 8}, "states_at_the_fermi_level_per_eV_per_atom_of_its_element": {"Ca 3d": 0.27, "Pt 5d": 0.24, "In 5s": 0.11, "In 5p": 0.27, "Ge 4s": 0.077, "Ge 4p": 0.34}}, "ground_state": {"method": "r²SCAN", "program": "our DFT code", "energy_above_hull_meV_per_atom": 65, "magnetic_order": "none"}, "notes_on_the_results": {"notes": ["Within 1.5 eV of the Fermi level the density of states, per eV and atom and averaged over about 0.1 eV, is highest (0.50) at the lower end of that range. Within 1.5 eV of the Fermi level it is lowest (0.24) at +1.05 eV."]}, "run_times": {"this_property": ["Our DFT code, r²SCAN single point with density of states, 2 runs (8 atoms, 405 k-points, 2,890-point k-mesh for the density of states): 78 to 88 s each on 16 vCPUs (AMD EPYC).", "Of these, the runs added for the analysis of the shells (methods run: r²SCAN) used 21 vCPU-minutes.", "Of these, the runs added for the analysis of the Fermi level (methods run: r²SCAN) used 23 vCPU-minutes.", "A calculation may also rest on runs that weren't added for it."]}}